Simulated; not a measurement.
{"formula": "Cu3CoCl2F6", "space_group": "C2/m", "property": "magnetic ground state among collinear orders", "method": {"name": "r²SCAN+U (U = 3 eV on Cu and 2.3 eV on Co)", "program": "dft", "known_error": "On oxides and halides with a U in our tests, it told rightly whether a magnet has a net moment or is an antiferromagnet in 158 of 184, missed measured ordered moments by 0.3 μB on average, and gave an order to 10 of 11 that really have none. Its competing phases and elements may have used any of our builds. Put on one zero, their energies agreed within 0.13 meV per atom in nine of ten, but about one magnetic run in fifty ended in another state."}, "notes": ["The moments are spins alone, and a site's is that within a sphere whose radius is about 0.4 of its atom's shortest bond.", "A label such as Cu1 counts that element's sites, in the structure's order.", "In our tests on five chlorides and bromides, the gap in r²SCAN with a U was up to 1.5 eV too narrow. We have tested no fluoride, whose gap may be several eV too narrow.", "Where Cu is beyond divalent, the gap and the moments can be false: r²SCAN with a U gave both to LaCuO₃, whose films are paramagnetic metals (Wang et al., arXiv:2504.07369, 2025)."], "caution": "Some of these results are doubtful; see the notes after them.", "values": {"magnetic_order": "ferrimagnetic", "kind_of_order_is_decided_in_this_method": true, "net_moment_μB_per_formula_unit": 0.0, "site_moments_μB": {"Cu1": 0.8, "Cu2": 0.71, "Co": -2.64, "Cl": 0.12, "F1": 0.1}, "list_of_orders": [{"order": "the ground state's order (spins opposed in none of the Cu2–Cu2 pairs at 2.90 Å, all of the Co–Cu2 pairs at 3.32 Å and all of the Co–Cu1 pairs at 3.79 Å)", "energy_meV_per_magnetic_atom": -11.8}, {"order": "spins opposed in none of the Cu2–Cu2 pairs at 2.90 Å, half of the Co–Cu2 pairs at 3.32 Å and all of the Co–Cu1 pairs at 3.79 Å", "energy_meV_per_magnetic_atom": -11.2}, {"order": "spins opposed in none of the Cu2–Cu2 pairs at 2.90 Å, none of the Co–Cu2 pairs at 3.32 Å and half of the Co–Cu1 pairs at 3.79 Å", "energy_meV_per_magnetic_atom": -6.3}, {"order": "parallel spins", "energy_meV_per_magnetic_atom": 0}]}, "structure": {"cell": {"a": 11.944, "b": 5.806, "c": 4.866, "beta": 97.05}, "sites": [["Cu", "2a", 0, 0, 0], ["Cu", "4f", 0.25, 0.25, 0.5], ["Co", "2d", 0, 0.5, 0.5], ["Cl", "4i", 0.1979, 0, 0.8089], ["F", "4i", 0.3298, 0, 0.3506], ["F", "8j", 0.0559, 0.2403, 0.2612]], "relaxed_in": "r²SCAN+U (U = 3 eV on Cu and 2.3 eV on Co)", "starting_structure": "a calculated one from the Alexandria database"}, "ground_state": {"method": "r²SCAN+U", "program": "dft", "energy_above_hull_meV_per_atom": 82}, "notes_on_the_results": {"notes": ["By their coarse meshes of k-points, the list's energies can be several meV off.", "Spins are parallel out to 2.90 Å, and opposed in all of the Co–Cu2 pairs at 3.32 Å and in all of the Co–Cu1 pairs at 3.79 Å. The pairs that F bridges at over 140° are Co–F–Cu at 3.79 Å (141°), all opposed.", "This is the lowest state found from 12 collinear starts. The list's distances and energies, per Cu or Co atom, are from rougher runs with fewer k-points, on the structure relaxed from parallel spins. With the two compared states relaxed and with the full k-points, this state lies 12.2 meV per Cu or Co atom below parallel spins. The list leaves out further states, from −6.0 up.", "The electrons with a U may settle in several states, and this is the lowest that a search found in this cell."]}}